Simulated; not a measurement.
{"formula": "KY(CO3)2", "space_group": "C2/c", "property": "refractive index and optical absorption", "method": {"name": "r²SCAN by independent particles, moved to HSE06's gap, without excitons, local fields, phonons or spin–orbit coupling", "program": "dft", "known_error": "In our tests on 54 crystals with direct gaps over 1.2 eV, it missed the refractive index measured below the gap by 3% on average, while Abbe numbers were about a quarter too high, and absorption near the edge was often only half the measured."}, "notes": ["Local fields, which are strong in a molecule or a molecular ion, would lower the index most along its bonds, and can halve the birefringence, though they hardly changed a carbonate's.", "The onsets share the error of HSE06's gap. In our tests on 19 crystals other than halides to which it gave over 6 eV, HSE06 missed the measured gap, mostly an edge of absorption, by 0.65 eV on average, and was usually too narrow.", "Coordinates of k are in the reciprocal axes of the conventional cell.", "The remaining notes are on the crystal's structure and ground state.", "The gap in r²SCAN is typically 20 to 30% too narrow, by our tests."], "values": {"refractive_index_at_long_wavelengths": 1.63, "electronic_permittivity": 2.67, "refractive_index_at_589_nm": 1.65, "refractive_index_at_589_nm_by_polarisation": {"at 25° from c": 1.56, "at 45° from a": 1.69, "along b": 1.69}, "birefringence_at_long_wavelengths": 0.123, "birefringence_at_589_nm": 0.129, "abbe_number": 61, "onset_of_direct_absorption_at_1_per_μm_eV": 6.98, "onset_above_band_gap_eV": 0.79, "onset_of_direct_absorption_at_10_per_μm_eV": 7.65, "direct_absorption_at_589_nm_per_μm": 0, "efficiency_of_an_ideal_solar_cell_0.5_μm_thick_by_direct_absorption_percent": 0.0}, "structure": {"cell": {"a": 8.388, "b": 9.565, "c": 6.908, "beta": 110.18}, "sites": [["K", "4e", 0, 0.1234, 0.25], ["Y", "4e", 0, 0.5945, 0.25], ["C", "8f", 0.2311, 0.3756, 0.2549], ["O", "8f", 0.0848, 0.3826, 0.105], ["O", "8f", 0.1739, 0.2302, 0.7233], ["O", "8f", 0.2317, 0.0212, 0.619]], "relaxed_in": "r²SCAN", "starting_structure": "a calculated one from the Materials Project"}, "ground_state": {"method": "r²SCAN", "program": "dft", "energy_above_hull_meV_per_atom": 0, "magnetic_order": "none"}, "notes_on_the_results": {"notes": ["Every transition is moved up by 1.30 eV, which makes the least direct gap 6.19 eV, as in HSE06. That is also its band gap.", "The transition across r²SCAN's least direct gap, at the zone-boundary point k = (0, 1, 0), is forbidden or nearly so: its Kane energy 2|p|²/m is under 0.01 eV. The first transition at that point whose mean Kane energy is 1 eV or more lies 1.11 eV higher.", "Direct absorption that is under 1 per μm, but can still matter in a thick piece, begins at the least direct gap of 6.19 eV.", "Some polarisation reaches 1 per μm at 6.71 eV, and at 7.22 eV all of them do, a spread of 0.50 eV. The first polarisation lies at 54° from c and the last at 11° from c, 65° apart. In between, the strongest absorption falls back to 1.8 per μm, at 7.06 eV.", "Up to 13 eV, the mean ε₂, smoothed by 0.1 eV, has peaks of 4.2 at 9.1 eV and 1.8 at 12.5 eV."]}, "run_times": {"this_property": ["HSE06 single point with band energies (20 atoms, 3×3×3 k-mesh, bands at 5 k-points): 20 s on 16 vCPUs (AMD EPYC).", "r²SCAN single point with independent-particle optics (20 atoms, 84 k-points, 132 bands, k·p interpolation between the k-points): 1.8 min on 4 vCPUs (Intel Xeon).", "r²SCAN single point with independent-particle optics (20 atoms, 84 k-points, 1 k-point for the optics, 47 empty bands): 47 s on 4 vCPUs (Intel Xeon).", "Together these used 16 vCPU-minutes."]}}